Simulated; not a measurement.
{"formula": "Ga4SnO8", "space_group": "C2/m", "property": "surface energy and band edges", "of": {"face": "(7 1 -1)", "termination": "Ga4SnO8, with Ga4SnO8 at 1.41 Å beneath it as cut"}, "method": {"name": "r²SCAN on a slab, with HSE06 for the band edges that are marked so", "program": "dft", "known_error": "In our tests on ten faces, ionisation energies were on average 0.4 eV off in HSE06 and 0.8 in r²SCAN, and up to 1.1 and 1.7 too low (MgO), and seven faces' affinities 0.3 and 0.4 eV off on average, and up to 0.9 and 1.2; the surface energy is untested."}, "notes": ["The cut parts groups that share a corner in the crystal, and leaves the bridging O on only one of them. Such a face may bond again in a way that wasn't found, and lie much lower.", "The band edges are the crystal's own, and leave out the face's states in the gap.", "The cut breaks 11.3 Ga–O (1.83 to 2.09 Å) and 3.8 Sn–O (2.03 to 2.07 Å) bonds per nm², for the two new faces together.", "The slab is bare and stoichiometric. A learned potential (PET-OMat) chose its cut and starting positions, from which r²SCAN relaxed it, with its middle held. A reconstruction may have been missed.", "The values leave out spin–orbit coupling.", "The remaining notes are on the crystal's structure and ground state.", "The gap in r²SCAN is typically 20 to 30% too narrow, by our tests."], "structure": {"cell": {"a": 12.133, "b": 3.093, "c": 9.591, "beta": 123.43}, "sites": [["Ga", "4i", 0.2395, 0, 0.6335], ["Ga", "4i", 0.4649, 0, 0.2932], ["Sn", "2a", 0, 0, 0], ["O", "4i", 0.1037, 0, 0.6827], ["O", "4i", 0.172, 0, 0.2278], ["O", "4i", 0.3543, 0, 0.54], ["O", "4i", 0.4372, 0, 0.0834]], "relaxed_in": "r²SCAN", "starting_structure": "a calculated one from the Open Quantum Materials Database", "slab": {"atoms": 156, "thickness_A": 16.9, "surface_cell": {"a": 10.08, "b": 11.16, "gamma": 71.3}}}, "values": {"surface_energy_J_per_m2": 1.54, "ionisation_energy_eV": 8.09, "electron_affinity_eV": 5.19, "ionisation_energy_hse06_eV": 8.95, "electron_affinity_hse06_eV": 4.9, "gap_at_face_eV": 1.92, "filled_surface_states_above_valence_top_eV": 0.98, "tensile_surface_stress_averaged_over_directions_N_per_m": -0.8, "outer_atoms_move_out_from_slab_middle_A": {"O": {"least": -0.09, "greatest": 0.67}, "Ga": {"least": -0.57, "greatest": -0.13}, "Sn": -0.24}}, "ground_state": {"method": "r²SCAN", "program": "dft", "energy_above_hull_meV_per_atom": 10, "magnetic_order": "none"}, "run_times": {"this_property": ["The learned potential PET-OMat, first guess at the structure, which DFT may not use (13 atoms): 6 s on 4 vCPUs (AMD EPYC).", "The learned potential PET-OMat, screening and relaxations of candidate slabs, 3 runs (at most 128 atoms): from 2.1 min (1 face) to 15 min (14 faces) on 16 vCPUs (AMD EPYC), summing to 20 min.", "r²SCAN relaxation in a fixed cell, 6 runs (cell with vacuum): from 15 s (26 atoms, 12 k-points, 6 steps) to 1.8 min (156 atoms, 4 k-points, 6 steps) on 16 vCPUs (AMD EPYC), summing to 4.2 min.", "r²SCAN single point, 7 runs: from 11 s (13 atoms, 84 k-points) to 32 s (26 atoms, 28 k-points, cell with vacuum) on 4 vCPUs (AMD EPYC), summing to 2.4 min.", "r²SCAN single point, 5 runs (cell with vacuum): from 15 s (39 atoms, 21 k-points) to 73 s (156 atoms, 4 k-points) on 16 vCPUs (AMD EPYC), summing to 2.9 min.", "r²SCAN single point with band energies, 3 runs (cell with vacuum): from 28 s (39 atoms, 28 k-points, bands at 31 k-points) to 2.5 min (156 atoms, 4 k-points, bands at 14 k-points) on 16 vCPUs (AMD EPYC), summing to 3.5 min.", "r²SCAN single point with band energies, 2 runs (13 atoms, bands at 1 k-point): 8 s (54 k-points) and 10 s (81 k-points) on 4 vCPUs (AMD EPYC).", "HSE06 single point with band energies (13 atoms, 81 k-points, bands at 2 k-points): 20 s on 16 vCPUs (AMD EPYC).", "HSE06 single point, 2 runs (26 atoms, 8 k-points, cell with vacuum): 1.7 to 3.3 min each on 16 vCPUs (AMD EPYC).", "HSE06 single point (104 atoms, 4 k-points, cell with vacuum): 3.0 h on 32 vCPUs (AMD EPYC).", "Together these used 105 vCPU-hours.", "These runs were for 3 cuts of its faces together."]}}